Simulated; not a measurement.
{"formula": "V6O13", "space_group": "Fmmm", "property": "surface energy and work function", "of": {"face": "(0 1 3)", "terminations": ["O, with O at 0.29 Å and O at 0.42 Å beneath it as cut", "O, with O at 0.12 Å and VO at 0.26 Å beneath it as cut"]}, "method": {"name": "r²SCAN on a slab", "program": "dft", "known_error": "In our r²SCAN tests on four faces of Fe and Ni, work functions were 0.25 to 1.0 eV too low, and Fe's mean surface energy matched measurement; other magnets' are untested."}, "notes": ["The slab was started in the crystal's magnetic order, and no other was tried at the face.", "The surface stress is rough: in our test on one face of a metal, it went from 0.8 to 1.9 N/m with the mesh and the thickness.", "The moments are sizes, for each element's outermost atoms, however deep those lie. Each is within a sphere whose radius is about 0.4 of its atom's shortest bond, so a change in that bond at the face changes the value by that alone.", "The cut breaks 14.8 V–O (1.64 to 2.34 Å) bonds per nm², for the two new faces together.", "The slab's two sides differ, so its energy and stress are their means, and any pair of numbers is in the order of the terminations.", "The slab's atoms weren't shaken in DFT, so any distortion that orders the orbitals at the face may have been missed. In our tests with a U on six faces whose ions have a choice of orbitals, shaking lowered two surface energies, by 12 and 23%.", "The slab is bare and stoichiometric. A learned potential (PET-OMat) chose its cut and starting positions, from which r²SCAN relaxed it, with its middle held. A reconstruction may have been missed, and no other thickness was tried.", "The remaining notes are on the crystal's structure and ground state.", "A real form can lie above another if it is made at high pressure or temperature. DFT can also misrank two forms, as r²SCAN puts rutile above anatase, and hcp Co above bcc.", "Without a U, r²SCAN can turn an insulating oxide or halide with moments into a metal.", "r²SCAN can give a metal moments that are too large, or that the real one lacks, and can choose the wrong order."], "caution": "Some of these results are doubtful; see the notes after them.", "structure": {"cell": {"a": 3.672, "b": 11.813, "c": 19.821}, "sites": [["V", "8h", 0, 0.1483, 0], ["V", "16m", 0, 0.147, 0.1818], ["O", "4a", 0, 0, 0], ["O", "8h", 0, 0.3214, 0], ["O", "8i", 0, 0, 0.1968], ["O", "16m", 0, 0.1517, 0.099], ["O", "16m", 0, 0.1766, 0.2985]], "relaxed_in": "r²SCAN", "starting_structure": "a calculated one from the Materials Project", "slab": {"atoms": 152, "thickness_A": 11.5, "surface_cell": {"a": 3.67, "b": 40.61, "gamma": 90.0}}}, "values": {"mean_surface_energy_J_per_m2": 1.07, "work_function_eV": [5.84, 5.2], "mean_tensile_surface_stress_averaged_over_directions_N_per_m": 0.5, "outer_atoms_move_out_from_slab_middle_A": [{"O": 0.2}, {"O": 0.16}], "moment_within_spheres_of_topmost_atoms_μB": [{"V": 0.79}, {"V": 0.76}], "their_moment_within_spheres_in_the_crystal_μB": [{"V": 0.44}, {"V": 0.44}]}, "ground_state": {"method": "r²SCAN", "program": "dft", "energy_above_hull_meV_per_atom": 11, "magnetic_order": "antiferromagnetic", "kind_of_order_is_decided_in_this_method": false}, "notes_on_the_results": {"notes": ["Relaxing moves V atoms by up to 1.1 Å, so the values are of a face that has rearranged, and may no longer end as it was cut.", "Relaxed in a learned potential, the crystal itself gains a little by distorting, which may have lowered this surface energy by up to 0.08 J/m².", "In r²SCAN+U (U = 1 eV on V) the crystal is a metal. Here it's relaxed and cut without the U, which our slabs keep only for closed shells, or for magnets with a clear gap. The slab's d or f electrons may still have settled in other orbitals than the crystal's, which isn't checked directly.", "Another cut of this face gives 1.07 J/m².", "The remaining notes are on the crystal's structure and ground state.", "The crystal lies 11 meV per atom above another structure of this formula, one from the Materials Project in space group C2/m.", "The magnetic order is undecided, since the lowest states are too close to rank with confidence."]}, "run_times": {"this_property": ["The learned potential PET-OMat, first guess at the structure, which DFT may not use (38 atoms): 8 s on 4 vCPUs (Intel Xeon).", "The learned potential PET-OMat, screening and relaxations of candidate slabs, 8 runs: from 8 s (at most 96 atoms) to 9.0 min (at most 170 atoms, 8 faces) on 16 vCPUs (AMD EPYC), summing to 28 min.", "r²SCAN relaxation in a fixed cell, 5 runs (spin-polarised, cell with vacuum): from 5.7 min (152 atoms, 10 k-points, 10 steps) to 13 min (152 atoms, 12 k-points, 15 steps) on 32 vCPUs (AMD EPYC), summing to 47 min.", "r²SCAN relaxation in a fixed cell (114 atoms, 20 k-points, spin-polarised, cell with vacuum, 8 steps): 3.7 min on 16 vCPUs (AMD EPYC).", "r²SCAN single point, 6 runs (spin-polarised): from 5.8 min (152 atoms, 27 k-points, cell with vacuum) to 35 min (152 atoms, 30 k-points, cell with vacuum) on 32 vCPUs, summing to 83 min.", "r²SCAN single point, 3 runs (spin-polarised): from 4.0 min (38 atoms, 540 k-points) to 8.4 min (38 atoms, 690 k-points) on 16 vCPUs (AMD EPYC), summing to 18 min.", "Together these used 82 vCPU-hours.", "These runs were for 6 cuts of its faces together."]}}